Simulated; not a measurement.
{"subject": "Diffusion of one Ni adatom on Cu(100) under 1.5% of biaxial tension", "series": ["Adatoms on Cu(100) under 1.5% of biaxial tension, in which the adatom changes", "Ni adatoms on Cu(100), under strain, in which the biaxial strain changes"], "substrate": "The cell has Cu₈₀ and one adatom, in 10.22 × 10.22 Å at 90°, and is 22.6 Å high. It was cut from the fcc crystal (a = 3.561 Å in r²SCAN+rVV10), with close-packed rows along x, and its lowest 32 atoms are held. The clean slab was relaxed in each semilocal method, also from one random shake, which found nothing lower by over 0.02 eV. No other reconstruction was tried, whatever the real face does.", "method": {"r²SCAN+rVV10": "Plane-wave PAW in the DFT code, with a cutoff of 510 eV (the middle of a smooth one), 3 × 3 k-points centred on Γ, Gaussian smearing of 0.15 eV extrapolated to zero, and a dipole correction. Spin is collinear, with a free moment. Each site and saddle is converged to 0.03 eV/Å on DFT's own forces, and each saddle's DFT curvature along its path is negative or nearly zero, unless a doubt says otherwise. Forces had an SCF tolerance of 1e-6 eV an atom, which is looser than the default. Each energy had the default, and the program's search for lower electronic states.", "PBEsol": "Converged in the same way at its own lattice constant (+0.1%), with a cutoff of 420 eV. Its points began at r²SCAN+rVV10's, and it had no search of its own for other sites or paths.", "RPBE": "Converged in the same way at its own lattice constant (+3.2%), with a cutoff of 420 eV. Its points began at r²SCAN+rVV10's, and it had no search of its own for other sites or paths.", "search": "The learned potential PET-OMat-S v1.0.0, corrected to this case's 18 r²SCAN+rVV10 points, proposed the structures. From 5 unlike places it found 1 site and traced 1 path between sites, and 2 exchanges with one surface atom, of which DFT followed the lowest if it came within about 0.6 eV of the hops. Every energy here is DFT's, but which sites a saddle joins, and the stability of each point in other directions, rest on that corrected potential.", "left_out": "The energies have no zero-point or thermal part, and no spin–orbit coupling. The cell is neutral, and the surface has no defects but those named."}, "known_errors": ["No measurement on a strained, capped, alloyed or partly covered metal was compared. Against 87 measured barriers on flat faces, mostly of metals, r²SCAN+rVV10's median error is 26% (0.08 eV), more often too high than too low, which misses our mark of 20%. Between cases that share an adatom or a substrate and differ by over 0.1 eV, it has the right order in 169 of 186 pairs, with a mean error of 47% of the mean difference. The measurements have errors too, and those of different laboratories sometimes differ severalfold. On the 67 that all three have, the median errors are 25% in r²SCAN+rVV10, 26% in PBEsol and 19% in RPBE.", "Against 26 measured adsorption energies of metal atoms, nearly all on metals, r²SCAN+rVV10's median error is 26% (0.53 eV; always guessing the measured median gives 15%), and it binds too strongly in 21. That misses our mark of 10%.", "A harder search from other starts, begun on another potential, was made for 24 random cases of this sort. It changed none of 31 barriers by over 0.03 eV, and 2 more had a value in only one of the searches. Rearranged structures are only met by chance, and it met one over 0.1 eV below the usual search's lowest in 1 of those cases. In one its lowest site was 1.6 eV (20%) higher.", "In 15 random cases on flat metals, two more layers with a finer k-mesh and more vacuum changed barriers by a mean of 0.01 eV (2% of their mean size) and at most 0.03 eV, and adsorption energies by a mean of 0.04 eV (1% or less of their mean size) and at most 0.14 eV. In 1 case the larger cell gave no barrier. In one more the two cells' lowest sites were unlike structures, 2.8 eV apart.", "In 11 random cases on flat metals, a wider cell changed barriers by a mean of 0.01 eV (3% of their mean size) and at most 0.07 eV, and adsorption energies by a mean of 0.04 eV (1% of their mean size) and at most 0.11 eV. In one more the two cells' lowest sites were unlike structures, 1.1 eV apart."], "meanings": "An adsorption energy is from the clean slab and the free atom, and is negative where the atom binds. A barrier for hopping is the highest saddle on the lowest route that was found from the adatom's lowest site to a copy of it, less that site's energy. A structure counts as rearranged, and not as a site, if an atom of the slab has left its place, or if the adatom lies over 2 Å below where it would touch the slab from above (by covalent radii). In an exchange the adatom takes a surface atom's place, and that atom becomes the adatom. Its barrier also counts from the lowest site.", "energies_eV": {"barrier for hopping, in the easiest direction": {"r²SCAN+rVV10": 0.715, "PBEsol": 0.905, "RPBE": 0.774}, "barrier for exchange with a surface atom": {"r²SCAN+rVV10": 0.653, "PBEsol": 0.6, "RPBE": 0.517}, "adsorption energy": {"r²SCAN+rVV10": -3.469, "PBEsol": -4.125, "RPBE": -2.984}}, "agreement_between_methods": ["The barrier for hopping spans 0.190 eV among these 3 methods, or 24% of their mean size.", "The adsorption energy spans 1.141 eV among these 3 methods, or 32% of their mean size.", "Of the easiest hop and exchange, exchange is lower in r²SCAN+rVV10, PBEsol and RPBE.", "They agree on the sign of each energy that more than one of them gives."], "rates_per_second": {"about": "At 25, 100, 250 and 400 °C, for crossing one copy of that saddle from the site that its barrier counts from, by transition-state theory with no tunnelling or recrossing. Every method takes r²SCAN+rVV10's prefactors, which treat the adatom alone, on a held slab, as a quantum harmonic oscillator. The prefactors haven't been checked against measurements, and an error of 0.1 eV in a barrier changes a rate 49-fold at 25 °C and 5.6-fold at 400 °C.", "hopping, in the easiest direction": {"prefactor": "3.5e12, 3.5e12, 3.5e12, 3.5e12 (from vibrations of 3.7, 4.6 and 5.1 THz at the site, and 4.2 and 5.9 THz across the saddle)", "r²SCAN+rVV10": "2.9e0, 7.7e2, 4.5e5, 1.6e7", "PBEsol": "1.8e-3, 2.1e0, 6.7e3, 5.9e5", "RPBE": "2.9e-1, 1.2e2, 1.2e5, 5.6e6", "fastest_over_slowest": "1.6e3, 3.7e2, 68, 26"}, "exchange with a surface atom": {"prefactor": "3.5e12, 3.5e12, 3.5e12, 3.5e12 (assumed to be that for hopping in the easiest direction, so these rates may be tenfold off or more)", "r²SCAN+rVV10": "3.2e1, 5.3e3, 1.8e6, 4.5e7", "PBEsol": "2.5e2, 2.8e4, 5.8e6, 1.1e8", "RPBE": "6.4e3, 3.7e5, 3.7e7, 4.7e8", "fastest_over_slowest": "2.0e2, 69, 20, 10"}}, "routes_in_r²SCAN+rVV10": {"barrier for hopping, in the easiest direction": "Routes of this height span the whole plane. On the corrected potential one of them has 1 move, of 2.6 Å, and advances by (2.6, 0.0) Å.", "barrier for exchange with a surface atom": "On the corrected potential the Cu atom that is pushed out ends 3.5 Å from where the adatom was."}, "sites_and_saddles_in_r²SCAN+rVV10": {"lowest site": {"place": "a fourfold hollow", "nearest_neighbours_A": "1 Cu at 2.34, 1 Cu at 2.35, 2 Cu at 2.36", "height_over_the_clean_slab's_outermost_atom_A": 1.46, "most_displaced_atom_of_the_slab": "Cu, by 0.06 Å", "adatom's_Bader_charge_e": 0.0, "adatom's_Hirshfeld_moment_muB": 0.93, "cell's_moment_muB": 0.88, "change_in_the_work_function_eV": -0.15, "atoms_around_the_adatom_A": "Ni 0.00 0.00 0.00; Cu 1.31 1.30 -1.44; Cu -1.32 1.30 -1.44; Cu 1.31 -1.33 -1.44; Cu -1.32 -1.33 -1.44; Cu -0.01 -0.02 -3.13; Cu -0.01 2.54 -3.15; Cu 2.55 -0.01 -3.15; Cu -2.56 -0.01 -3.15; Cu -0.01 -2.57 -3.15"}, "saddle of the hop": {"energy_over_the_lowest_site_eV": 0.715, "place": "a bridge", "nearest_neighbours_A": "2 Cu at 2.27", "height_over_the_clean_slab's_outermost_atom_A": 1.75, "most_displaced_atom_of_the_slab": "Cu, by 0.11 Å", "adatom's_Bader_charge_e": 0.07, "adatom's_Hirshfeld_moment_muB": 1.08, "cell's_moment_muB": 1.03, "change_in_the_work_function_eV": -0.28, "adatom's_rough_share_of_the_motion_along_the_path": 0.94, "atoms_around_the_adatom_A": "Ni 0.00 0.00 0.00; Cu -0.01 1.36 -1.82; Cu -0.01 -1.36 -1.82; Cu 2.50 1.27 -1.70; Cu 2.50 -1.27 -1.70; Cu -2.51 1.27 -1.70; Cu -2.51 -1.27 -1.70; Cu 1.28 0.00 -3.47; Cu -1.29 0.00 -3.47"}, "saddle of the exchange": {"energy_over_the_lowest_site_eV": 0.653, "nearest_neighbours_A": "1 Cu at 2.22, 2 Cu at 2.24, 1 Cu at 2.39, 1 Cu at 2.47", "height_over_the_clean_slab's_outermost_atom_A": 0.69, "most_displaced_atom_of_the_slab": "Cu, by 1.17 Å, with its neighbours 1 Ni at 2.22, 2 Cu at 2.27, 1 Cu at 2.40, 1 Cu at 2.59 Å", "adatom's_Bader_charge_e": -0.11, "adatom's_Hirshfeld_moment_muB": 0.0, "change_in_the_work_function_eV": 0.09, "adatom's_rough_share_of_the_motion_along_the_path": 0.45, "atoms_around_the_adatom_A": "Ni 0.00 0.00 0.00; Cu -1.57 -1.57 -0.11; Cu -0.95 1.91 -0.68; Cu 1.91 -0.95 -0.68; Cu 0.42 0.42 -2.32; Cu 1.69 1.69 -0.64; Cu -2.09 0.38 -2.25; Cu 0.38 -2.09 -2.25; Cu -0.76 -3.62 -0.67; Cu -3.62 -0.76 -0.67; Cu -2.14 -2.14 -2.37; Cu 0.44 2.98 -2.40; Cu 2.98 0.43 -2.40; Cu -3.44 1.74 -0.70; Cu 1.74 -3.44 -0.70"}, "end of the exchange": {"nearest_neighbours_A": "1 Cu at 2.34, 1 Cu at 2.42, 1 Cu at 2.43, 2 Cu at 2.44, 2 Cu at 2.52, 2 Cu at 2.59", "height_over_the_clean_slab's_outermost_atom_A": -0.08, "most_displaced_atom_of_the_slab": "Cu, by 2.28 Å, with its neighbours 1 Ni at 2.34, 2 Cu at 2.37, 1 Cu at 2.40 Å", "place": "in the place of the atom that it pushed out", "adatom's_Bader_charge_e": -0.1, "adatom's_Hirshfeld_moment_muB": 0.0, "change_in_the_work_function_eV": -0.1, "atoms_around_the_adatom_A": "Ni 0.00 0.00 0.00; Cu -1.22 -1.22 1.58; Cu 1.27 1.27 -1.62; Cu -1.29 -1.29 -1.61; Cu -1.29 1.28 -1.63; Cu 1.28 -1.29 -1.63; Cu -0.01 2.52 0.08; Cu 2.52 -0.01 0.08; Cu 0.03 -2.58 0.10; Cu -2.58 0.03 0.09; Cu -0.01 -0.01 -3.36; Cu 2.54 2.54 0.08; Cu -2.56 2.56 0.08; Cu 2.56 -2.56 0.08; Cu -2.57 -2.58 0.12"}}, "clean_surface": {"work_function_eV": {"r²SCAN+rVV10": 4.57, "PBEsol": 4.61, "RPBE": 4.29}, "top_layer's_d_band_centre_from_the_Fermi_level_eV": {"r²SCAN+rVV10": {"Cu": -2.47}}}, "free_atom": {"moment_muB": {"r²SCAN+rVV10": 2.0, "PBEsol": 2.0, "RPBE": 2.0}}, "run_times": ["r²SCAN+rVV10 relaxation of a bulk metal in the DFT code (1 atoms): 8 s on 8 vCPUs (AMD EPYC).", "r²SCAN+rVV10 relaxation of a clean slab (80 atoms): 384 s on 16 vCPUs (AMD EPYC).", "search for sites and paths on the learned potential PET-OMat-S v1.0.0 (81 atoms): 223 s on 8 vCPUs (AMD EPYC).", "r²SCAN+rVV10 single points that steer the search in the DFT code, 4 runs (81 atoms): 828 to 1,490 s each on 16 vCPUs (AMD EPYC, Intel Xeon).", "search for sites and paths on the learned potential PET-OMat-S v1.0.0, corrected to the DFT points so far, 2 runs (81 atoms): 168 to 193 s each on 8 vCPUs (AMD EPYC).", "r²SCAN+rVV10 points that settle a minimum, and its search for lower states, in the DFT code, 2 runs (81 atoms): 880 to 2,193 s each on 16 vCPUs (AMD EPYC).", "r²SCAN+rVV10 points that settle a saddle, and its search for lower states, in the DFT code, 2 runs (81 atoms): 1,568 to 1,608 s each on 16 vCPUs (AMD EPYC).", "r²SCAN+rVV10 single point of a clean slab, with the search for lower states, in the DFT code (80 atoms): 857 s on 16 vCPUs (Intel Xeon).", "r²SCAN+rVV10 states of a free atom in the DFT code (1 atoms): 150 s on 8 vCPUs (AMD EPYC).", "r²SCAN+rVV10 single points for the adatom's vibrations in the DFT code, 2 runs (81 atoms): 3,179 to 3,312 s each on 16 vCPUs (AMD EPYC, AMD EPYC 9755).", "PBEsol relaxation of a bulk metal in the DFT code (1 atoms): 7 s on 8 vCPUs (AMD EPYC).", "PBEsol relaxation of a clean slab, 2 runs (80 atoms): 16 to 204 s each on 16 vCPUs (AMD EPYC).", "PBEsol single point of a clean slab, with the search for lower states, in the DFT code (80 atoms): 272 s on 16 vCPUs (AMD EPYC).", "PBEsol states of a free atom in the DFT code (1 atoms): 58 s on 8 vCPUs (AMD EPYC).", "PBEsol points that settle a minimum, and its search for lower states, in the DFT code (81 atoms): 684 s on 16 vCPUs (AMD EPYC).", "PBEsol points that settle a saddle, and its search for lower states, in the DFT code, 2 runs (81 atoms): 350 to 539 s each on 16 vCPUs (AMD EPYC, Intel Xeon).", "RPBE relaxation of a bulk metal in the DFT code (1 atoms): 6 s on 8 vCPUs (AMD EPYC).", "RPBE relaxation of a clean slab, 2 runs (80 atoms): 18 to 228 s each on 16 vCPUs (AMD EPYC).", "RPBE single point of a clean slab, with the search for lower states, in the DFT code (80 atoms): 239 s on 16 vCPUs (AMD EPYC).", "RPBE states of a free atom in the DFT code (1 atoms): 18 s on 8 vCPUs (AMD EPYC).", "RPBE points that settle a minimum, and its search for lower states, in the DFT code (81 atoms): 1,735 s on 16 vCPUs (Intel Xeon).", "RPBE points that settle a saddle, and its search for lower states, in the DFT code, 2 runs (81 atoms): 507 to 847 s each on 16 vCPUs (Intel Xeon)."]}